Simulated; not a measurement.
{"formula": "MgHf2ZrRh4", "space_group": "R-3m", "property": "Bader charges", "method": {"name": "r²SCAN, with Bader's analysis of the density", "program": "our DFT code", "known_error": "In our tests on over 100 crystals, our DFT code's and VASP's mean charges of an element differed by 0.01 e in the median, and by about 0.3 e at most, in perchlorates, where our DFT code's match a calculation with all the electrons."}, "notes": ["Sites are numbered by element in the order of the structure's list, and are given only where an element's atoms differ by 0.05 e or more.", "A Bader charge is not an oxidation state: in a salt it's usually smaller, and in an alloy it also counts how the atoms share the space.", "Our own script averages the atoms' charges, and gives any maximum of the density on a bond between two like atoms of a non-metal or metalloid to those atoms.", "Electrons between the atoms, as in an electride, count as an atom's unless the density has a maximum there.", "The values leave out spin–orbit coupling."], "structure": {"cell": {"a": 4.568, "c": 22.362}, "sites": [["Mg", "3a", 0, 0, 0], ["Hf", "6c", 0, 0, 0.255], ["Zr", "3b", 0, 0, 0.5], ["Rh", "6c", 0, 0, 0.1278], ["Rh", "6c", 0, 0, 0.3781]], "relaxed_in": "r²SCAN", "starting_structure": "a calculated one from the Alexandria database"}, "values": {"mean_charges_e": {"Mg": 1.58, "Hf": 1.65, "Zr": 1.68, "Rh": -1.64}, "charges_of_unlike_sites_e": {"Rh1": -1.52, "Rh2": -1.76}, "mean_basin_volumes_Å3": {"Mg": 5.5, "Hf": 13.4, "Zr": 12.5, "Rh": 22.5}}, "ground_state": {"method": "r²SCAN", "program": "our DFT code", "energy_above_hull_meV_per_atom": 50, "magnetic_order": "none"}, "run_times": {"this_property": ["Our DFT code, r²SCAN single point with Bader charges (8 atoms, 864 k-points): 48 s on 4 vCPUs (Intel Xeon)."]}}